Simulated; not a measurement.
{"formula": "Ti2CTe", "space_group": "R3m", "property": "electric field gradients and quadrupole couplings", "method": {"name": "r²SCAN", "program": "dft", "known_error": "In our tests on 74 crystals, 83 quadrupole couplings of various elements lay typically 10% from the measured ones, and within 25% four times in five, though small ones can be far off."}, "notes": ["The gradients are for atoms at rest. Vzz is the tensor's principal value of largest size. A coupling is the size of eQVzz/h, for the isotope's tabulated quadrupole moment Q (Stone, IAEA, INDC(NDS)-0833, 2021). A site's number counts its element's sites in the structure's order.", "Spin–orbit coupling is left out, which can move the gradients at and beside Te. In our tests it moved some heavy elements' by next to nothing, and Bi's in Bi₂Se₃ by over half."], "caution": "Some of these results are doubtful; see the notes after them.", "values": {"sites": {"Ti1": {"Vzz_1e21_V_per_m2": 2.05, "asymmetry": 0.0, "Vzz_axis": "along c", "isotope": "49Ti", "quadrupole_coupling_size_MHz": 12.3, "highest_NQR_line_MHz": 2.63}, "Ti2": {"Vzz_1e21_V_per_m2": 2.59, "asymmetry": 0.0, "Vzz_axis": "along c", "isotope": "49Ti", "quadrupole_coupling_size_MHz": 15.5, "highest_NQR_line_MHz": 3.31}, "C": {"Vzz_1e21_V_per_m2": 0.19, "asymmetry": 0.0}, "Te": {"Vzz_1e21_V_per_m2": 3.15, "asymmetry": 0.0}}}, "structure": {"cell": {"a": 3.338, "c": 18.777}, "sites": [["Ti", "3a", 0, 0, 0], ["Ti", "3a", 0, 0, 0.2208], ["C", "3a", 0, 0, 0.607], ["Te", "3a", 0, 0, 0.7755]], "relaxed_in": "r²SCAN", "starting_structure": "a calculated one from the Alexandria database"}, "ground_state": {"method": "r²SCAN", "program": "dft", "energy_above_hull_meV_per_atom": 126, "magnetic_order": "none"}, "notes_on_the_results": {"notes": ["At C and Te, a coarser mesh of k-points may change the gradient by up to a quarter, or by 0.04 × 10²¹ V/m² where it is small.", "The remaining notes are on the crystal's structure and ground state.", "Another structure of this formula, one built by analogy with a form of Ti₂CS, in space group P6_3/mmc, lies 38 meV per atom below the crystal."]}, "run_times": {"this_property": ["r²SCAN single point with electric field gradients (4 atoms, 17,150 k-points): 10 s on 16 vCPUs (AMD EPYC).", "r²SCAN single point with electric field gradients (4 atoms, 6,912 k-points): 43 s on 4 vCPUs (Intel Xeon).", "Together these used 5.5 vCPU-minutes."]}}